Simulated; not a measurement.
{"formula": "VCrC2", "space_group": "R-3m", "property": "magnetic ground state among collinear orders", "method": {"name": "r²SCAN", "program": "dft", "known_error": "On metals of V to Ni other than oxides and halides in our tests, it told rightly whether a magnet has a net moment or is an antiferromagnet in 82 of 96, made strong magnets' net moments 14% too large on average, and gave moments to 13 of 22 that have no magnetic order. Its competing phases and elements may have used any of our builds. Put on one zero, their energies agreed within 0.13 meV per atom in nine of ten, but about one magnetic run in fifty ended in another state."}, "notes": ["The moments are spins alone, and a site's is that within a sphere whose radius is about 0.4 of its atom's shortest bond.", "r²SCAN puts the magnetic metals Cr, Fe and Co too low in energy beside many of their compounds, so one that has been made can seem unstable, most of all where that element is among its competing phases.", "Plain r²SCAN's moments in the antiferromagnetic metals that we tested were about right where the measured ones are large, but 1 to 2 μB too high where those are about 2 μB or less. Plain r²SCAN also gives moments, small or large, to many metals that have no magnetic order."], "caution": "Some of these results are doubtful; see the notes after them.", "structure": {"cell": {"a": 2.942, "c": 14.217}, "sites": [["V", "3a", 0, 0, 0], ["Cr", "3b", 0, 0, 0.5], ["C", "6c", 0, 0, 0.2504]], "relaxed_in": "r²SCAN", "starting_structure": "a calculated one from the Alexandria database"}, "values": {"magnetic_order": "antiferromagnetic", "kind_of_order_is_decided_in_this_method": true, "net_moment_μB_per_formula_unit": 0.0, "site_moments_μB": {"V": [0.24, -0.24], "Cr": [1.74, -1.74]}, "list_of_orders": [{"order": "parallel spins", "energy_meV_per_magnetic_atom": 0}, {"order": "the ground state's order (spins opposed in 2/3 of the Cr–Cr pairs at 2.95 Å, 2/3 at 5.01 Å and 2/3 at 5.11 Å)", "energy_meV_per_magnetic_atom": 2.2}, {"order": "spins opposed in none of the Cr–Cr pairs at 2.95 Å, half at 5.01 Å and none at 5.11 Å", "energy_meV_per_magnetic_atom": 16.6}, {"order": "spins opposed in none of the Cr–Cr pairs at 2.95 Å, all at 5.01 Å and none at 5.11 Å", "energy_meV_per_magnetic_atom": 31}]}, "ground_state": {"method": "r²SCAN", "program": "dft", "energy_above_hull_meV_per_atom": 93}, "notes_on_the_results": {"notes": ["By their coarse meshes of k-points, the list's energies can be several meV off.", "Spins are opposed in 2/3 of the Cr–Cr pairs at 2.94 Å. The spins form alternating (012) layers, 2.4 Å apart.", "This is the lowest state found from 13 collinear starts. The list's distances and energies, per Cr, are from rougher runs with fewer k-points, on the structure relaxed from parallel spins. With the two compared states relaxed and with the full k-points, this state lies 12.9 meV per Cr below parallel spins. The list leaves out further states, from +37 up.", "In its magnetic order, a distortion strains the crystal by up to 1.0%, which is averaged out in the structure that is given."]}}